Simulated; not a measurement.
{"formula": "Mn2FePt", "space_group": "I-4m2", "property": "optical response and colour of a metal", "method": {"name": "r²SCAN", "program": "dft", "known_error": "In our tests on 21 metals, its reflectance near 633 nm missed the measured one by 4 percentage points in the median, but by 19 to 28 in copper, TiN and AuAl₂, and in an earlier test by 38 in VN."}, "notes": ["The spectrum is that of independent particles, without local fields or spin–orbit coupling. The free electrons' damping isn't calculated, but taken as 0.1 eV. The transitions between bands are smeared by 0.1 eV, and their lifetimes, which would smooth peaks and dips, are left out.", "A reflectance is a flat surface's at normal incidence, and the colour is that of its mirror reflection in daylight. They and ε are means over polarisations. The film is free-standing and has that mean ε, and the sunlight is AM1.5G. The sphere is far smaller than the wavelength, and a value for a range is a mean over photon energy. The dip is the lowest clear local minimum from 390 to 750 nm, and its place is only rough.", "These are the figures of the magnetic order that is given, and can change much with that order. The plasma energy and colour can be far off if the moments are false.", "The lowest plasmon is taken as the first energy at which ε₁ rises through zero with an ε₂ under 2, or under 5 if that zero is sharp. The strongest peak of energy loss can lie far higher. Over 8 eV ε₁ often grazes zero, so the plasmon can be many eV wide, and another zero could have counted. Its energy hasn't been tested against measurement.", "The remaining notes are on the crystal's structure and ground state.", "r²SCAN puts the magnetic metals Cr, Fe and Co too low in energy beside many of their compounds, so one that has been made can seem unstable, most of all where that element is among its competing phases.", "r²SCAN can give a metal moments that are too large, or that the real one lacks, and can choose the wrong order.", "r²SCAN's large moments on Mn made several metals' volumes over 5% too large in our tests."], "values": {"unscreened_plasma_energy_of_free_electrons_eV": 4.47, "least_unscreened_plasma_energy_over_polarisations_eV": 4.15, "polarisation_of_plasmon_and_onset": "along c", "lowest_plasmon_eV": 11.22, "interband_onset_eV": null, "reflectance_percent": {"450 nm": 56, "550 nm": 54, "633 nm": 52, "650 nm": 51}, "permittivity_at_633_nm": {"ε1": 8.7, "ε2": 23}, "dip_in_reflectance": {"wavelength_nm": 670, "reflectance_percent": 51}, "interband_ε2": {"0.5 eV": 16, "0.75 eV": 25, "1 eV": 30, "1.25 eV": 27, "1.5 eV": 23, "2 eV": 23, "3 eV": 21, "5 eV": 7.7}, "colour_CIELAB": {"L*": 79, "a*": -2, "b*": -2, "C*": 3}, "sunlight_absorbed_by_an_opaque_piece_percent": 44, "daylight_through_a_10_nm_film_percent": 17, "width_of_hyperbolic_range_eV": 0.0, "absorption_of_a_small_sphere_in_water_um2_per_um3": {"400 to 700 nm": 10, "700 to 1350 nm": 4.9}, "mean_interband_ε2_from_800_to_2500_nm": 25}, "structure": {"cell": {"a": 3.747, "c": 7.86}, "sites": [["Mn", "2a", 0, 0, 0], ["Mn", "2c", 0, 0.5, 0.25], ["Fe", "2b", 0, 0, 0.5], ["Pt", "2d", 0, 0.5, 0.75]], "relaxed_in": "r²SCAN", "starting_structure": "a calculated one from the Alexandria database"}, "ground_state": {"method": "r²SCAN", "program": "dft", "energy_above_hull_meV_per_atom": 99, "magnetic_order": "ferrimagnetic"}, "notes_on_the_results": {"notes": ["The free electrons' plasma energy is 4.47 eV (4.1 across c and 5.1 along c). The plasmon is given for light polarised along c, where the crystal conducts best. That polarisation's ε₁ first rises through zero at 1.01 eV, but with an ε₂ of 19 that is too damped to count as a plasmon. The lowest zero that is sharp, or has little loss, is the plasmon at 11.22 eV.", "Up to 8 eV, the mean ε₂ of the transitions between bands has local peaks of 30 at 1.0 eV and 28 at 2.4 eV. For light polarised along c, the ε₂ of the transitions between bands is already over 1 at 0.3 eV, the lowest energy that is looked at, so no onset is given. A clear window, in which it stays under 1 just above the plasmon, is looked for only where the plasmon lies under 5 eV.", "At 633 nm, depending on the polarisation, it reflects 54% across c and 47% along c, a contrast of 7 points.", "The absorption of a small sphere of it in water has no strong, clear peak between 0.5 and 5 eV, but rises to 67 μm² per μm³ by 5 eV. The sphere's plasmon needs ε₁ near −3.5 and a small ε₂.", "From 0.62 eV to 1.01 eV, ε₁ is negative for one polarisation and positive for another, and that is the widest of several such stretches. But to count as hyperbolic it has to be larger in size than ε₂ in both, and no such range is 0.05 eV wide. Within that stretch it comes nearest at 0.80 eV, where ε is 14 + 34i across c and −13 + 23i along c."]}, "run_times": {"this_property": ["r²SCAN single point with independent-particle optics (4 atoms, 3,888 k-points, 972-point k-mesh for the optics, 72 bands, k·p interpolation between the k-points, spin-polarised): 3.7 min on 4 vCPUs (Intel Xeon)."]}}